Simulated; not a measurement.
{"step": "HCO* → CH* + O*", "face": "tetragonal WSi₂(112)", "about": "Part of a network of reactions for the thermal atomic layer deposition of WSi2 on itself. The slab was cut from the crystal at rev-vdW-DF2's lattice (a = 3.226, c = 7.858 Å), and is 8.4 Å thick, with its lowest 57% of atoms held and Si outermost. In rev-vdW-DF2 it had the lowest surface energy of 19 endings of 9 low-index faces that aren't polar, each in its smallest cell, at chemical potentials midway between those of the film's equilibria with its two neighbouring solids. In rev-vdW-DF2's tests of this slab with Cl, CO and an adatom, a finer k-mesh than the energies' moved an energy of adsorption by up to 0.005 eV (0.3%), a wider cell (where the site was the same) by 0.04 eV (2.4%), and more held layers by 0.09 eV (5.5%), where the percentages are of those energies' mean size. Its outer atoms shift off their symmetric places, in patterns that lie within 0.02 eV a cell of one another. The film is taken to be this form of the crystal, though it may grow in another, or be amorphous.", "method": "Plane-wave PAW DFT in our DFT code. rev-vdW-DF2 made the structures and vibrations, from starts that learned potentials proposed, and r²SCAN+rVV10, optB88-vdW and RPBE are single points on those structures. optB88-vdW is close kin to rev-vdW-DF2, so their agreement shows little, and RPBE has no dispersion, so it binds large fragments too weakly. A star marks what is adsorbed. Each fragment is alone in its cell on a clean face, where a film that grows is crowded and rough. Energies are electronic, with no zero-point energy unless they say so. The slab is W24Si60, with its lowest 48 atoms held, in a cell of 1.24 nm² by 22.5 Å, with a dipole correction. Its k-mesh is 2×2 shifted for structures and 3×3 for energies, which are extrapolated from a Gaussian smearing of 0.2 eV. Each energy had a search for lower electronic states. rev-vdW-DF2's also tested for a magnet, and the other methods have spin only where it found one. Wavenumbers are with the slab held still, so by the reduced mass the stretch of a bond to one of its atoms is too low, by up to about half where that atom is much the lighter. Reactants and products are each at their lowest found, and apart, from runs that aren't among those timed here. Atoms count as bonded within 1.22 times the sum of their covalent radii plus 0.1 Å, and hollows of different stacking aren't told apart.", "search": "The learned potential PET-MAD began 18 scans and 40 guesses with the bonds half made, and refined the lowest, which it also tried at 24 other places. Another learned potential climbed from 32 copies of the lowest tops. DFT tried 3 of the lowest paths, and a lower one may exist. Moves between sites and conformers are taken to be faster than the step. One calculator jumped between all these structures, which is the likely cause of any warning on its trajectory's energy.", "known_errors": ["Against 15 barriers of small molecules on Ru, Rh, Ir and NiAl, derived from measurements (three are those of functionals that match molecular beams, one of them RPBE), the mean absolute error was 0.41 eV (46% of the mean size) in rev-vdW-DF2, 0.50 (55%) in r²SCAN+rVV10, 0.35 (39%) in optB88-vdW and 0.16 (18%) in RPBE. On average rev-vdW-DF2 put the 7 from the gas 0.56 eV (77%) too low, the 5 splittings on the surface 0.29 eV (31%) too low and the 3 recombinations 0.28 eV (22%) too high. In rev-vdW-DF2, 29 differences between them of over 0.2 eV (0.87 on average) were 58% off, and 86% had the right sign. So rev-vdW-DF2 missed our pass mark (0.2 eV and 25%, with differences under 50% off and 85% right in sign). RPBE met it. Trends between faces are barely tested. No measured case had a halogen, a precursor or a large ligand, or was on Mo or a silicide.", "A random 162 steps were searched again on PET-MAD alone, about three times as hard and from another seed. In rev-vdW-DF2 its top was over 0.1 eV lower (about 14% of a typical barrier) in 24, and that much higher in 11. Only 10 of the lower ones were converged saddles that lead to the products, and those were at most 0.5 eV lower.", "As a test of the program alone, VASP made r²SCAN+rVV10 single points on the same structures for 1099 steps of smaller fragments without spin. Its barriers differed from our DFT code's by a mean 0.004 eV (0.6% of their mean size), and by at most 0.03."], "outcome": "The top is a saddle that was converged on DFT's forces, with a negative curvature along its mode. DFT relaxations from its two sides gave the structures before and after it. Those could stop at 0.05 eV/Å, so either may be a shelf and no true minimum.", "top_above_the_reactants_eV": {"rev-vdW-DF2": 0.83, "r²SCAN+rVV10": 0.88, "optB88-vdW": 0.8, "RPBE": 0.74, "range": "0.14 eV, 17% of their mean size (0.08 eV without RPBE)"}, "reaction_energy_eV": {"rev-vdW-DF2": -1.4, "r²SCAN+rVV10": -1.63, "optB88-vdW": -1.43, "RPBE": -1.3, "range": "0.33 eV, 23% of their mean size (0.23 eV without RPBE)", "signs": "agree"}, "rates": {"about": "By transition-state theory, at kT/h over the highest in free energy of the top and the two sides, with no tunnelling, diffusion or count of equivalent paths. Where two fragments meet, a constant is per site, and is to be multiplied by both coverages. The adsorbate's atoms vibrate harmonically on a rigid slab, with imaginary modes and those under 50 cm⁻¹ raised to that, which understates the entropy of what is loosely bound.", "°C": [200, 300, 400], "forward": {"rev-vdW-DF2_zero_point_change_to_the_top_eV": -0.06, "rev-vdW-DF2_prefactor_over_the_top_at_300_°C_per_s": "1.4e+13", "log10_rate_constant_per_s": {"rev-vdW-DF2": [4.9, 6.4, 7.4], "r²SCAN+rVV10": [4.3, 5.9, 7.0], "optB88-vdW": [5.1, 6.6, 7.6], "RPBE": [5.7, 7.1, 8.0], "range": [1.4, 1.2, 1.0], "range_without_RPBE": [0.8, 0.7, 0.6]}}, "backward": {"rev-vdW-DF2_zero_point_change_to_the_top_eV": -0.03, "rev-vdW-DF2_prefactor_over_the_top_at_300_°C_per_s": "1.2e+13", "log10_rate_constant_per_s": {"rev-vdW-DF2": [-10.3, -6.2, -3.3], "r²SCAN+rVV10": [-13.4, -8.8, -5.5], "optB88-vdW": [-10.5, -6.3, -3.4], "RPBE": [-8.4, -4.6, -2.0], "range": [5.0, 4.2, 3.5], "range_without_RPBE": [3.1, 2.6, 2.2]}}}, "in_rev-vdW-DF2": {"apart": {"HCO*": "C to 2 Si; O to 1 Si", "CH*": "C to 2 Si and 1 W", "O*": "O to 2 Si"}, "along_the_path": {"before": {"eV_against_the_top_on_the_structures_mesh": -0.81, "parting_C1–O3_Å": 1.42, "bonded": "C to 2 Si and 1 W; O to 1 Si"}, "top": {"eV_against_the_top_on_the_structures_mesh": 0.0, "parting_C1–O3_Å": 2.07, "bonded": "C to 2 Si and 1 W; O to 1 Si"}, "after": {"eV_against_the_top_on_the_structures_mesh": -1.08, "parting_C1–O3_Å": 2.93, "bonded": "C to 2 Si and 1 W; O to 1 Si"}}, "at_the_top": {"bonds_to_the_slab_Å": {"C1–Si(s)": [1.84, 2.23], "C1–W(s)": [2.12], "O3–Si(s)": [1.59]}, "own_bonds_Å": {"C1–H2": 1.09}, "bader_charge_e": -2.26, "bader_charges_e": {"C1": -1.13, "H2": 0.12, "O3": -1.25}, "work_function_eV": {"clean": 4.63, "with_it": 4.96}, "d_band_centre_of_the_bonded_atoms_when_clean_eV": -0.31, "largest_move_of_a_slab_atom_Å": 0.41, "wavenumbers_cm-1": "304i 156 267 491 587 769 783 889 3108", "structure_Å": "C1 0.00 0.00 0.53; H2 -0.37 -0.25 1.52; O3 1.66 0.49 1.67; W(s) 0.23 -1.28 -1.15; Si(s) -0.73 1.38 -0.44; Si(s) 2.19 0.24 0.19"}}, "doubts": ["Some of these results are doubtful; see the notes after them."], "notes_on_the_results": {"doubts": ["CH* moves distant atoms of the slab by up to 0.43 Å, so its energy may include a change of the face itself.", "O* moves distant atoms of the slab by up to 0.49 Å, so its energy may include a change of the face itself."]}, "run_times": ["a search for a fragment's poses with the learned potential PET-MAD (87 atoms): 190 s on 16 vCPUs (AMD EPYC).", "a search for a step's saddles with the learned potential PET-MAD (87 atoms): 991 s on 16 vCPUs (AMD EPYC).", "rev-vdW-DF2 search for a saddle and its ends in our DFT code, with the learned potential PET-MAD choosing the steps, 2 runs (87 atoms): 455 to 584 s each on 16 vCPUs (AMD EPYC).", "rev-vdW-DF2 relaxation of a slab in our DFT code (84 atoms): 26 s on 16 vCPUs (AMD EPYC).", "rev-vdW-DF2 single point on a slab in our DFT code, with a search for lower electronic states, 3 runs (84 to 87 atoms): 18 to 333 s each on 16 vCPUs (AMD EPYC).", "r²SCAN+rVV10 single point on a slab in our DFT code, with a search for lower electronic states, 2 runs (84 to 87 atoms): 68 to 136 s each on 16 vCPUs (AMD EPYC).", "optB88-vdW single point on a slab in our DFT code, with a search for lower electronic states, 2 runs (84 to 87 atoms): 23 to 58 s each on 16 vCPUs (AMD EPYC).", "RPBE single point on a slab in our DFT code, with a search for lower electronic states, 2 runs (84 to 87 atoms): 18 to 40 s each on 16 vCPUs (AMD EPYC).", "searches for saddles and their ends with a learned potential, and not DFT (87 atoms): 17 s on one shared H100.", "rev-vdW-DF2 force constants of an adsorbate by finite differences in our DFT code (87 atoms): 284 s on 16 vCPUs (AMD EPYC)."]}